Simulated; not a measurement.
{"formula": "AcAlH6", "space_group": "R-3m", "property": "effective masses", "method": {"name": "r²SCAN without spin–orbit coupling or phonons, as the bare bands' conductivity masses, averaged over each edge's carriers at 300 K", "program": "The DFT code and BoltzTraP2 26.3.1", "known_error": "In our tests against HSE06 with spin–orbit coupling, r²SCAN's mean masses were 8% off for the electrons of 12 semiconductors and 13% off for the holes of nine, which were mostly too light."}, "notes": ["A carrier's mass is the harmonic mean over directions.", "The distance to the next band is the least at one k-point, among the states within 0.1 eV of the edge.", "Coordinates of k are in the reciprocal axes of the conventional cell.", "The remaining notes are on the crystal's structure and ground state.", "The gap in r²SCAN is typically 20 to 30% too narrow, by our tests."], "structure": {"cell": {"a": 6.71, "c": 6.504}, "sites": [["Ac", "3a", 0, 0, 0], ["Al", "3b", 0, 0, 0.5], ["H", "18h", 0.1154, 0.8846, 0.6676]], "relaxed_in": "r²SCAN", "starting_structure": "a calculated one, made by putting other elements into a structure from the Materials Project or the Crystallography Open Database and relaxing it with the learned potential PET-OMat"}, "values": {"electron_mass_mₑ": 0.32, "electron_masses_by_direction_mₑ": {"in the ab plane": 0.24, "along c": 1.1}, "electron_density_of_states_mass_mₑ": 0.39, "effective_density_of_conduction_states_at_300_K_per_cm3": 6.1e+18, "conduction_bottom_at": "Γ", "distance_to_the_next_conduction_band_eV": 1.44, "hole_mass_mₑ": 0.84, "hole_masses_by_direction_mₑ": {"in the ab plane": 0.78, "along c": 0.99}, "hole_density_of_states_mass_mₑ": 2.1, "effective_density_of_valence_states_at_300_K_per_cm3": 7.7e+19, "valence_top_at": "zone-boundary point k = (0.5, 0, 0.5)", "distance_to_the_next_valence_band_eV": 0.4}, "ground_state": {"method": "r²SCAN", "program": "dft", "energy_above_hull_meV_per_atom": 0, "magnetic_order": "none"}, "run_times": {"this_property": ["r²SCAN single point with band energies, 5 runs (8 atoms, 5×5×5 k-mesh): from 4 s (bands at 88 k-points) to 16 s (bands at 320 k-points) on 4 vCPUs (Intel Xeon), summing to 54 s.", "BoltzTraP2, band interpolation and Boltzmann transport (8 atoms, 3 bands, 594 irreducible k-points): 9 s on 4 vCPUs (AMD EPYC).", "Together these used 4.2 vCPU-minutes."]}}